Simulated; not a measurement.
{"fragment": "Al(C2H5)2F", "formula": "AlC4H10F", "face": "Al₃Ti(110)", "about": "Part of a network of reactions for the thermal atomic layer deposition of Al3Ti on itself. The slab was cut from the crystal at rev-vdW-DF2's lattice (a = 3.833, c = 8.610 Å), and is 8.1 Å thick, with its lowest 57% of atoms held and Al outermost. In rev-vdW-DF2 it had the lowest surface energy of 23 endings of 9 low-index faces that aren't polar, each in its smallest cell, at chemical potentials midway between those of the film's equilibria with its two neighbouring solids. In rev-vdW-DF2's tests of this slab with Cl, CO and an adatom, a finer k-mesh than the energies' moved an energy of adsorption by up to 0.03 eV (1.9%), a wider cell (where the site was the same) by 0.007 eV (0.5%), and more held layers by 0.07 eV (4.5%), where the percentages are of those energies' mean size.", "method": "Plane-wave PAW DFT. rev-vdW-DF2 made the structures and vibrations, from starts that learned potentials proposed, and r²SCAN+rVV10, optB88-vdW and RPBE are single points on those structures. optB88-vdW is close kin to rev-vdW-DF2, so their agreement shows little, and RPBE has no dispersion, so it binds large fragments too weakly. A star marks what is adsorbed. Each fragment is alone in its cell on a clean face, where a film that grows is crowded and rough. Energies are electronic, with no zero-point energy unless they say so. The slab is Al66Ti18, with its lowest 48 atoms held, in a cell of 1.40 nm² by 27.5 Å, with a dipole correction. Its k-mesh is 2×2 shifted for structures and 3×3 shifted for energies, which are extrapolated from a Gaussian smearing of 0.2 eV. Each energy had a search for lower electronic states. rev-vdW-DF2's also tested for a magnet, and the other methods have spin only where it found one. Free molecules and solids were relaxed in rev-vdW-DF2 too, in cells and meshes of their own, and each method has one cutoff for them and the slab. Atoms count as bonded within 1.22 times the sum of their covalent radii plus 0.1 Å, and hollows of different stacking aren't told apart. Wavenumbers are with the slab held still, so by the reduced mass the stretch of a bond to one of its atoms is too low, by up to about half where that atom is much the lighter.", "search": "The learned potential PET-MAD relaxed 112 starts, which were made by docking it at random sites. It then tried 96 changes to the lowest. Another learned potential relaxed 144 more starts. DFT relaxed 5 of the proposed structures. Its state came from none of those searches' starts, but from a second search or a saddle's descent.", "known_errors": ["Against 9 binding energies of H, O and small molecules on Ru, Rh and Ir, derived from measurements, the mean absolute error was 0.33 eV (29% of the mean size) in rev-vdW-DF2, 0.49 (43%) in r²SCAN+rVV10, 0.33 (29%) in optB88-vdW and 0.29 (25%) in RPBE. In rev-vdW-DF2, all of them were too strong. RPBE's error is mostly that of NH₃ and two alkanes, which it binds too weakly or not at all. In rev-vdW-DF2, 7 differences between them of over 0.2 eV (0.61 on average) were 25% off, and 100% had the right sign. So rev-vdW-DF2 missed our pass mark (0.2 eV and 25%, with differences under 50% off and 85% right in sign). Trends between faces are barely tested. No measured case had a halogen, a precursor or a large ligand, or was on Mo or a compound.", "In all 26 whole reactions that were checked against tabulated enthalpies (of metal halides, carbonyls and RuO₄), all four methods put the way from the gaseous precursor to the film too far uphill, by a mean 1.6 to 1.9 eV a molecule (47% to 57% of the mean size). Their spread doesn't show this error, and how it's shared among the steps is unknown.", "A random 75 early fragments were searched again, about three times as hard and from another seed. In rev-vdW-DF2 that found a state over 0.1 eV lower (3% of a mean formation energy) in 6 of them, by at most 0.8 eV. The larger ones among them had had about 50 to 65 starts on PET-MAD, where later ones have 112."], "first_starts_that_became_something_else_on_PET-MAD": {"Al(C2H5)F* + C2H5*": 26}, "adsorption_energy_eV": {"reaction": "Al(C2H5)2F(g) → Al(C2H5)2F*", "rev-vdW-DF2": -1.39, "r²SCAN+rVV10": -1.54, "optB88-vdW": -1.43, "RPBE": -0.41, "range": "1.13 eV, 95% of their mean size (0.15 eV without RPBE)", "signs": "agree"}, "formation_energy_eV": {"reaction": "Al(solid) + 4 CH4(g) + HF(g) → Al(C2H5)2F* + 3.5 H2(g)", "rev-vdW-DF2": 0.12, "r²SCAN+rVV10": 0.28, "optB88-vdW": -0.16, "RPBE": 1.52, "range": "1.68 eV, 323% of their mean size (0.44 eV without RPBE)", "signs": "differ"}, "desorption": {"about": "Whole, by detailed balance with an ideal gas, assuming that every collision sticks with no barrier, on 15 sites a nm². It may react sooner. The adsorbate's atoms vibrate harmonically on a rigid slab, with imaginary modes and those under 50 cm⁻¹ raised to that, which understates the entropy of what is loosely bound.", "°C": [200, 300, 400], "rev-vdW-DF2_zero_point_change_on_adsorbing_eV": -0.0, "free_energy_of_adsorption_at_10_Pa_eV": {"rev-vdW-DF2": [-0.01, 0.27, 0.54], "r²SCAN+rVV10": [-0.16, 0.12, 0.39], "optB88-vdW": [-0.05, 0.23, 0.51]}, "log10_rate_constant_per_s": {"rev-vdW-DF2": [3.8, 6.2, 7.9], "r²SCAN+rVV10": [2.1, 4.9, 6.8], "optB88-vdW": [3.4, 5.9, 7.6], "range": [1.7, 1.3, 1.1]}, "unbound_at_this_structure_or_too_weakly_bound_for_a_rate_in": ["RPBE"]}, "in_rev-vdW-DF2": {"bonded": "Al to 2 Al and 1 Ti; F to 1 Al", "bonds_to_the_slab_Å": {"Al1–Al(s)": [2.88, 2.97], "Al1–Ti(s)": [3.1], "F16–Al(s)": [1.86]}, "own_bonds_Å": {"Al1–C2": 2.0, "C2–C5": 1.54, "Al1–C9": 2.03, "C9–C12": 1.53, "Al1–F16": 1.89}, "bader_charge_e": -0.64, "bader_charges_e": {"Al1": 1.83, "C2": -0.65, "C5": 0.03, "C9": -0.67, "C12": 0.02, "F16": -0.98}, "work_function_eV": {"clean": 4.3, "with_it": 4.37}, "d_band_centre_of_the_bonded_atoms_when_clean_eV": 1.23, "largest_move_of_a_slab_atom_Å": 0.15, "wavenumbers_cm-1": "45 50 58 73 89 108 122 132 139 160 195 225 254 280 359 413 487 539 580 614 878 901 928 933 980 988 1154 1160 1202 1217 1359 1368 1385 1388 1429 1442 1452 1454 2857 2878 2892 2910 2913 2915 2946 2956 2985 2995", "structure_Å": "Al1 0.00 0.00 1.79; C2 1.68 -0.35 2.83; H3 2.51 -0.62 2.15; H4 1.47 -1.26 3.42; C5 2.14 0.77 3.77; H6 2.38 1.70 3.22; H7 1.38 1.02 4.52; H8 3.06 0.49 4.32; C9 -1.30 1.17 2.83; H10 -1.26 0.56 3.76; H11 -2.34 1.07 2.48; C12 -0.97 2.63 3.17; H13 0.08 2.75 3.47; H14 -1.13 3.31 2.32; H15 -1.59 3.01 3.99; F16 -0.97 -1.62 1.90; Ti(s) 0.32 -0.09 -1.28; Al(s) -1.07 -2.23 0.14; Al(s) -1.05 2.00 0.00"}, "doubts": ["Some of these results are doubtful; see the notes after them."], "notes_on_the_results": {"doubts": ["In DFT 4 of its 5 starts didn't stay whole, and the lowest of those became Al(C2H5)F* + C2H5*, so this minimum may be a high and short-lived one, whose energy is no guide to how strongly the face binds it."]}, "run_times": ["a search for a fragment's poses with the learned potential PET-MAD (100 atoms): 1,298 s on 16 vCPUs (Intel Xeon).", "relaxations with a learned potential, and not DFT (100 atoms): 48 s on one shared H100.", "rev-vdW-DF2 relaxation of a slab, 6 runs (84 to 100 atoms): 22 to 386 s each on 16 vCPUs (AMD EPYC, Intel Xeon).", "rev-vdW-DF2 single point on a slab, with a search for lower electronic states, 3 runs (84 to 100 atoms): 15 to 220 s each on 16 vCPUs (AMD EPYC).", "r²SCAN+rVV10 single point on a slab, with a search for lower electronic states, 2 runs (84 to 100 atoms): 85 to 591 s each on 16 vCPUs (AMD EPYC, Intel Xeon).", "optB88-vdW single point on a slab, with a search for lower electronic states, 2 runs (84 to 100 atoms): 29 to 41 s each on 16 vCPUs (AMD EPYC).", "RPBE single point on a slab, with a search for lower electronic states, 2 runs (84 to 100 atoms): 21 to 74 s each on 16 vCPUs (AMD EPYC, Intel Xeon).", "rev-vdW-DF2 force constants of an adsorbate by finite differences in the DFT code, 3 runs (100 atoms): 357 to 1,556 s each on 16 vCPUs (AMD EPYC, Intel Xeon)."]}